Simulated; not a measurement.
{"formula": "PdS2", "space_group": "P-3m1", "property": "orbital make-up of the electronic states", "method": {"name": "r²SCAN+rVV10, with Löwdin's projections of the states", "program": "our DFT code", "known_error": "In our tests on 61 crystals, our DFT code and VASP agreed within 0.05 eV on a centre and 1 point on a share nine times in ten, but another choice of orbitals often changes a share by 10 to 60% of itself, and typically moves a centre by 0.1 eV, or by 0.3 for an early metal's d and 0.7 for a metal's p."}, "notes": ["Our DFT code projects the states on free atoms' orbitals, made orthogonal by Löwdin's method, and our own script averages over energy, so counts and shares are approximate.", "A shell's centre is the mean energy of the middle 80% of its filled states, over all its element's atoms, and its marks are the means around their 10% and 90% points. Its count includes its share of the bonds, so a formally empty shell has one too.", "Energies are from the Fermi level, and states are counted down to −12 eV, or −17 for S 3p. A shell may have gaps between its marks, so its centre is a mean and needn't be a level. Weight in a distant band can pull a mark far out, and the centre too.", "Densities of states are of both spins, and are converged to about 5%, except beside narrow peaks and in dips. Those at the Fermi level are averaged over about 0.1 eV, so beside a steep edge they take in its tail.", "The rest of the states lies in shells that aren't named, such as most elements' outer s, or in no orbital, as between the atoms. Most metals' empty p shells aren't projected on, so their neighbours' counts and shares take in part of that weight."], "caution": "The crystal's structure or ground state is in some doubt; see the notes after the results.", "values": {"filled_shells": {"Pd 4d": {"electrons_per_atom": 8.5, "centre_eV": -4.52, "lower_mark_eV": -6.4, "upper_mark_eV": -2.4}, "S 3p": {"electrons_per_atom": 4.3, "centre_eV": -3.8, "lower_mark_eV": -6.5, "upper_mark_eV": -1.3}}, "states_at_the_fermi_level_per_eV_per_atom": 0.27, "mean_states_per_eV_per_atom_in_ranges_from_the_fermi_level": {"−1.5 to 0 eV": 0.32, "−0.3 to 0 eV": 0.13, "0 to 0.3 eV": 0.4, "0 to 1.5 eV": 0.7}, "shares_at_the_fermi_level_percent": {"S 3p": 62, "Pd 4d": 30, "the rest": 8}, "states_at_the_fermi_level_per_eV_per_atom_of_its_element": {"Pd 4d": 0.24, "S 3p": 0.25}}, "structure": {"cell": {"a": 3.557, "c": 4.804}, "sites": [["Pd", "1a", 0, 0, 0], ["S", "2d", "1/3", "2/3", 0.2564]], "relaxed_in": "r²SCAN+rVV10", "starting_structure": "a calculated one from the Open Quantum Materials Database"}, "ground_state": {"method": "r²SCAN+rVV10", "program": "our DFT code", "energy_above_hull_meV_per_atom": 93, "magnetic_order": "none"}, "notes_on_the_results": {"notes": ["Within 1.5 eV of the Fermi level the density of states, per eV and atom and averaged over about 0.1 eV, is highest (1.08) at +1.35 eV. Within 1.5 eV of the Fermi level it is lowest (0.12) at −0.20 eV.", "The remaining notes are on the crystal's structure and ground state.", "The crystal lies 93 meV per atom above another structure of this formula, a measured one (COD 2310589) in space group Pbca."]}, "run_times": {"this_property": ["Our DFT code, r²SCAN+rVV10 single point with density of states (3 atoms, 1,152 k-points, 6,174-point k-mesh for the density of states): 22 s on 4 vCPUs (Intel Xeon)."]}}